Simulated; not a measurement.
{"material": "amorphous Sb₁₅Se₈₅", "nominal_atomic_percent": {"Sb": 15.0, "Se": 85.0}, "how_its_cells_were_made": "A learned potential (a NEP) cooled 6 melts of about 100 atoms (starting temperature 1200 K) at 0.7 K/ps, under 0.3 GPa, and another, PET-MAD, annealed them. VASP, in r²SCAN+rVV10 without spin, then relaxed each glass's atoms and volume at 0 K. The melts were cooled under a load, which was chosen to bring six trial glasses near their measured densities. So fast a quench leaves more disorder than a real glass has, and the composition may really crystallise or unmix.", "cell": "Number 6 of 6. One cell's values scatter about the glass's.", "atoms_in_the_cell": {"Sb": 14, "Se": 83}, "structure": {"method": "A learned potential's quench, last relaxed in r²SCAN+rVV10 by our DFT code.", "cubic_cell_side_angstrom": 14.442, "positions_angstrom": {"Sb": [[0.87, 1.37, 3.87], [0.36, 6.47, 11.17], [2.02, 12.36, 6.84], [2.68, 4.5, 7.62], [4.27, 2.6, 10.19], [0.17, 4.19, 0.36], [2.51, 8.95, 9.44], [1.22, 12.69, 10.87], [4.36, 6.07, 2.03], [0.18, 8.7, 5.61], [3.16, 10.2, 2.58], [5.23, 12.63, 1.13], [6.96, 8.81, 0.88], [10.5, 4.99, 6.54]], "Se": [[13.37, 2.46, 1.68], [6.09, 8.36, 5.81], [3.08, 0.56, 13.83], [6.0, 7.53, 10.68], [5.32, 9.58, 7.68], [9.06, 10.18, 1.91], [3.2, 12.06, 9.23], [7.22, 12.56, 7.57], [2.75, 3.02, 3.1], [6.94, 2.93, 7.05], [8.71, 3.0, 0.75], [5.39, 3.55, 14.17], [11.03, 9.4, 0.89], [13.73, 10.22, 7.51], [13.17, 7.27, 13.35], [3.33, 14.04, 11.68], [11.72, 9.17, 8.21], [6.57, 0.01, 10.77], [8.42, 11.74, 13.19], [3.81, 8.15, 0.64], [10.68, 13.57, 1.62], [11.46, 0.25, 3.51], [0.62, 9.07, 11.29], [1.78, 3.02, 9.57], [3.9, 8.2, 11.52], [6.8, 9.37, 9.51], [6.75, 6.9, 2.68], [9.37, 6.81, 10.56], [8.78, 14.01, 6.54], [10.84, 5.35, 3.95], [1.63, 1.14, 6.42], [13.92, 13.77, 0.68], [9.07, 10.1, 11.76], [4.75, 0.88, 8.18], [8.29, 2.71, 2.99], [6.46, 4.48, 12.29], [8.35, 3.1, 11.96], [12.31, 5.28, 14.25], [4.25, 12.85, 5.56], [13.85, 3.5, 4.28], [7.94, 0.81, 14.41], [14.01, 4.25, 6.59], [6.11, 3.44, 3.49], [7.75, 12.66, 9.85], [12.15, 13.07, 5.06], [12.52, 13.1, 8.95], [9.89, 7.74, 12.77], [3.07, 6.78, 4.26], [13.98, 11.52, 14.41], [2.45, 9.86, 5.94], [12.88, 6.1, 9.43], [5.81, 10.66, 2.82], [0.62, 6.25, 2.0], [13.94, 10.13, 3.46], [4.67, 1.77, 2.5], [12.85, 2.58, 7.8], [9.37, 8.09, 5.1], [1.34, 6.75, 8.51], [1.07, 7.56, 0.11], [6.08, 11.4, 13.35], [4.79, 6.39, 5.8], [11.54, 7.56, 4.13], [10.83, 2.44, 6.57], [3.02, 11.53, 0.29], [7.92, 4.84, 6.07], [9.41, 10.35, 5.43], [14.06, 0.51, 13.06], [11.96, 1.52, 12.83], [3.12, 12.91, 3.48], [11.85, 10.88, 13.63], [10.98, 5.13, 10.44], [8.53, 6.77, 14.34], [8.3, 13.87, 1.78], [10.55, 14.4, 11.85], [10.01, 10.66, 7.76], [14.24, 12.35, 4.15], [0.09, 14.32, 9.21], [10.9, 0.22, 9.54], [4.91, 4.77, 8.96], [7.74, 1.96, 10.02], [3.83, 2.02, 6.35], [3.21, 2.9, 13.52], [7.37, 1.12, 5.53]]}}, "density": {"method": "The volume that VASP's r²SCAN+rVV10 gave after the learned potential's quench.", "known_error": "It was about 4% under the measured density in 32 chalcogenide glasses and films.", "g_per_cm3": 4.55}, "thermal_conductivity": {"method": "Calculated by the harmonic theory of Allen and Feldman, in r²SCAN+rVV10 without spin, by our plane-wave PAW DFT code. That relaxed the cell's atoms again at its volume, to 0.003 eV/Å, and found its force constants by perturbation theory, at 300 eV and Γ. They were interpolated to 4×4×4 wavevectors, with the long-ranged forces of the Born charges. A mode's diffusivity sums its couplings to the others by the heat flux, and we gave that sum's delta function a Gaussian's standard deviation of 0.35 meV, which is four spacings of the lower half of the modes. The modes have Bose–Einstein statistics, and the structure is frozen at every temperature. Anharmonicity, the long free paths of sound waves, any electrons' heat and a film's interfaces are left out.", "known_error": "It usually reads low, and it failed its check on changes. For about 35 chalcogenide glasses and films at room temperature, it gave a median of about 0.75 of the measured value, and 0.6 to 1.15 for eight in ten. Most bulk selenides read about 0.7, as did Ge₂Sb₂Te₅, the best-measured film, while one laboratory's films and two Te-rich glasses mostly read high. It followed the changes among bulk Ge–Ga–Se glasses, but among like tellurides it did worse than assuming none. Other temperatures are unchecked, and many such glasses soften or crystallise below 600 K.", "at_300_k_w_per_m_k": 0.131, "along_x_y_and_z_at_300_k_w_per_m_k": [0.144, 0.126, 0.124], "by_temperature_w_per_m_k": {"100 K": 0.122, "150 K": 0.127, "200 K": 0.13, "250 K": 0.131, "300 K": 0.131, "400 K": 0.132, "500 K": 0.132, "600 K": 0.132}}, "run_times": ["r²SCAN+rVV10 relaxation, perturbation theory with a field and Allen–Feldman sums in our DFT code (97 atoms): 1,058 s on 16 vCPUs (AMD EPYC)."]}